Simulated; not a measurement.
{"material": "A free film of rutile (P4₂/mnm) TiO2 with (110) faces, 4 layers of cations thick, in a 2×1 cell, at its crystal's own lattice, with 5 × (H2O taken up) on each face of the cell", "series": ["A free film of rutile (P4₂/mnm) TiO2 with (110) faces, 4 layers of cations thick, in a 2×1 cell, at its crystal's own lattice, with n × (H2O taken up) on each face of the cell. What changes is the number n.", "A free film of rutile (P4₂/mnm) TiO2 with (110) faces, 4 layers of cations thick, in a 2×1 cell, at its crystal's own lattice, with both faces ended alike. What changes is the ending.", "A free film of a compound in the phase rutile (P4₂/mnm) with (110) faces, 4 layers of cations thick, in a 2×1 cell, at its crystal's own lattice, with 5 × (H2O taken up) on each face of the cell. What changes is the compound."], "method": "Plane-wave PAW DFT in VASP 6.6.1, with static nuclei and a 600 eV cutoff, on a neutral periodic film of Ti16O42H20 with 14 Å of vacuum and a dipole correction. It was cut from the crystal's r²SCAN+rVV10 structure (indexed on a cell of 4.584, 4.584 and 2.951 Å at 90.0°, 90.0° and 90.0°), with a face of 5.901 × 6.483 Å at 90.0°. Energies are on a 2×1 k-mesh that is shifted off Γ. Levels are on a 2×2 one with Γ, which can miss a band's edge, and so are HSE06's energies, as differences from r²SCAN+rVV10's. One-shot HSE06 is HSE06's energy and levels on r²SCAN+rVV10's orbitals, without self-consistency. There is no vibrational energy, substrate or electrode. The learned potential PET-MAD, with an electrostatic term of ours, relaxed 1095 arrangements of a face on 1 cut of the crystal, with the inside held, and then 48 whole films. It also relaxed 5 starts made from the forms that like films take at another thickness or strain, in a smaller cell or in a like compound. With steps from PET-MAD, r²SCAN+rVV10 relaxed 8 structures, and this is the lowest that keeps the phase. The others ended +0.03, +0.46, +0.46, +0.46, +0.51, +0.55 and +0.60 eV from it. No larger cell was searched, and no other phase unless this film or a like one fell into it. Its cations were cut only as they can be in the face's smallest cell. Every atom was free, with no symmetry. The other functionals' values are single points on that structure and on its crystal's. By our own marks, a film keeps its phase if at most a twentieth of its middle layers' bonds break, as few are new, and as vectors they lie within 0.35 Å of the crystal's on average. A bond that moves by over 1.2 Å counts as broken.", "known_errors": ["r²SCAN+rVV10's adsorption energies of water, with no vibrations, against 10 heats measured on oxides' powders: 39% off on average (our mark is 25%), and 10 are too large in size; the changes between them are 59% off (mark 50%), and 26 of 33 go the right way. This missed our marks.", "r²SCAN+rVV10's adsorption energies of water and ammonia, with no vibrations, against 6 from thermal desorption off single faces of TiO2 and MgO: 24% off on average (our mark is 25%), and 5 are too large in size; the changes between them are 40% off (mark 50%), and 6 of 6 go the right way. This met our marks.", "r²SCAN+rVV10's surface energies with water, against 7 measured on powders: 62% off on average (our mark is 25%), and 0 are too large in size; the changes between them are 92% off (mark 50%), and 13 of 17 go the right way. This missed our marks.", "The crystals' ionisation energies in HSE06, one-shot or self-consistent, against 9 from photoemission on oxides and GaN: 7% off on average (our mark is 10%), and 3 are too large in size; the changes between them are 71% off (mark 50%), and 24 of 27 go the right way. This missed our marks.", "A search with twice the effort, from another seed, found a lower form, by over 0.02 J/m², in 3 of 34 films with an ending or moved ions that keep their phase. The largest gain was 0.09 J/m², or 8% of their mean surface energy.", "The records give the forms so found, but a film with no such start may have missed as much.", "With hydrogen on the faces, the levels depend on which of several nearly tied arrangements is lowest. In 33 of our first 94 watered films with several forms, those within 0.1 eV of each other differed by over 0.5 eV in the vacuum's step, and by up to 1.9 eV, or 30% of an ionisation energy.", "In PBEsol, Quantum ESPRESSO's energies for each area differ from VASP's by 1.1% on average, in 82 of our bare films.", "On average over the 83 of our bare TiO2 films that had both, one-shot HSE06 differs from self-consistent HSE06 by 1.2% in the energy for each area, -0.04 eV (-0.4%) in the ionisation energy and +0.40 eV (+10.1%) in the gap.", "All these functionals put the anatase, brookite and α-PbO₂-type crystals under rutile, but calorimetry has the first two 27 and 7 meV per cation over it (Ranade et al., 2002), so comparisons of TiO2's phases are biased against rutile."], "doubts": ["Some of these results are doubtful; see the notes after them."], "thickness_at_the_crystal's_density_nm": 1.3, "r²SCAN+rVV10_phase": "Of the 60 bonds that its middle has as cut, it has broken 0, and it has made 0 new. As vectors they lie 0.12 Å from the crystal's. The coordination there is 5.8. So it keeps its phase.", "energies": {"about": "The film's energy over that of its crystal and the gases, for the area of its two faces, so it's their mean. The cell takes up 10 H2O, as free molecules at 0 K.", "surface_energy_J_per_m2": {"r²SCAN+rVV10": -1.058, "r²SCAN": -1.009, "PBEsol": -1.16, "LDA": -1.677, "one-shot HSE06": -0.821}, "the_compound's_usual_phase": "rutile (P4₂/mnm)", "the_film's_energy_over_that_phase's_crystal_and_the_gases_meV_per_cation": {"r²SCAN+rVV10": -315.9, "r²SCAN": -301.0, "PBEsol": -346.3, "LDA": -500.4, "one-shot HSE06": -244.9}, "coverage": "13.07 × (H2O taken up) per nm²", "energy_of_the_change_from_the_bare_film_eV": {"for": "each (H2O taken up)", "r²SCAN+rVV10": -0.904, "r²SCAN": -0.767, "PBEsol": -0.804, "LDA": -1.169, "one-shot HSE06": -0.613, "methods_agree_on_the_sign": "yes"}}, "r²SCAN+rVV10_stress": {"about": "The film's stress beyond its crystal's, as the mean of its two faces. It's positive where a face would shrink, and x is along the cell's first axis.", "surface_stress_N_per_m": {"xx": 0.65, "yy": 0.15, "xy": 0.01}}, "levels_eV": {"the_top's_vacuum_over_the_bottom's": {"r²SCAN+rVV10": 0.01, "r²SCAN": 0.01, "PBEsol": 0.01, "LDA": 0.01}, "about_the_edges": "Against the vacuum beside each face. The film's own edges are its last filled and first empty levels, wherever in the film they lie. The crystal's edges are those of the bulk, placed by the mean potential at the middle layers' cations, so they leave out surface states and confinement.", "the_film's_own_edges": {"r²SCAN+rVV10": {"top": {"ionisation_energy": 6.56, "electron_affinity": 4.14}, "bottom": {"ionisation_energy": 6.55, "electron_affinity": 4.13}, "gap": 2.42}, "one-shot HSE06": {"top": {"ionisation_energy": 7.25, "electron_affinity": 3.23}, "bottom": {"ionisation_energy": 7.24, "electron_affinity": 3.22}, "gap": 4.02}}, "the_crystal's_edges": {"r²SCAN+rVV10": {"top": {"ionisation_energy": 6.37, "electron_affinity": 4.18}, "bottom": {"ionisation_energy": 6.37, "electron_affinity": 4.17}, "gap": 2.2}, "one-shot HSE06": {"top": {"ionisation_energy": 7.05, "electron_affinity": 3.24}, "bottom": {"ionisation_energy": 7.04, "electron_affinity": 3.24}, "gap": 3.81}}, "change_in_the_crystal's_ionisation_energy_from_the_bare_film_as_the_faces'_mean": {"r²SCAN+rVV10": -1.1, "one-shot HSE06": -1.1, "methods_agree_on_the_sign": "yes"}}, "r²SCAN+rVV10_structure": {"about": "Coordinations are Hoppe's effective ones, with their weighted bond lengths. An anion's charge is Bader's, with its hydrogens'. A face's anions are those down to 1.2 Å under its outer layer of cations.", "space_group_within_0.05_A": "P2", "its_cut_leaves_two_like_faces": true, "the_crystal": {"coordination": 6.0, "bond_A": 1.954, "bader_charge_e": 2.37, "anions": ["8 O on 3 cations at 1.95 Å, -1.19 e"]}, "layers_of_cations_from_the_top": {"coordination": [5.6, 5.8, 5.8, 5.6], "bond_A": [1.942, 1.947, 1.947, 1.942], "bader_charge_e": [2.35, 2.36, 2.36, 2.35]}, "spacings_between_them_A": [3.234, 3.292, 3.235], "their_changes_from_the_crystal's_percent": [-0.2, 1.6, -0.2], "each_face's_anions_and_any_foreign_ones_inside": {"top": ["2 O on 2 cations at 1.87 Å, -1.14 e", "4 O on 3 cations at 1.96 Å, -1.19 e", "3 OH2 on 0 cations, +0.01 e", "2 OH2 on 1 cation at 2.22 Å, +0.01 e"], "bottom": ["2 O on 2 cations at 1.87 Å, -1.14 e", "4 O on 3 cations at 1.96 Å, -1.19 e", "3 OH2 on 0 cations, +0.01 e", "2 OH2 on 1 cation at 2.22 Å, +0.01 e"]}, "cell_A": [[5.901, 0.0, 0.0], [0.0, 6.483, 0.0], [0.0, 0.0, 31.7]], "fractional_positions": {"H": "0.1583 0.8347 0.7791; 0.6600 0.7981 0.7781; 0.8358 0.1057 0.7728; 0.6441 0.2351 0.7510; 0.5153 0.8823 0.7405; 0.0219 0.9075 0.7392; 0.9300 0.3733 0.7368; 0.5054 0.5787 0.7368; 0.0045 0.6068 0.7368; 0.3088 0.4363 0.7223; 0.3086 0.0633 0.2778; 0.0038 0.8929 0.2634; 0.5049 0.9207 0.2633; 0.9297 0.1264 0.2632; 0.0208 0.5922 0.2609; 0.5143 0.6171 0.2595; 0.6435 0.2640 0.2490; 0.8350 0.3938 0.2272; 0.6584 0.7013 0.2218; 0.1569 0.6649 0.2209", "O": "0.7772 0.2439 0.7689; 0.0068 0.8366 0.7672; 0.5100 0.7920 0.7658; 0.0193 0.4783 0.7203; 0.4734 0.4565 0.7187; 0.5012 0.0000 0.6944; 0.0027 0.9999 0.6939; 0.7488 0.6868 0.6581; 0.2506 0.6881 0.6568; 0.7529 0.3007 0.6544; 0.2493 0.3001 0.6533; 0.5024 0.9915 0.6142; 0.9995 0.9897 0.6141; 0.9993 0.5033 0.5917; 0.5014 0.5017 0.5916; 0.2502 0.1952 0.5524; 0.7506 0.1952 0.5521; 0.2510 0.8027 0.5508; 0.7501 0.8028 0.5505; 0.0010 0.4969 0.5113; 0.4997 0.4965 0.5112; 0.4998 0.0036 0.4889; 0.0010 0.0033 0.4888; 0.7500 0.6974 0.4496; 0.2509 0.6975 0.4493; 0.7507 0.3049 0.4480; 0.2503 0.3049 0.4477; 0.5012 0.9985 0.4085; 0.9992 0.9968 0.4084; 0.9995 0.5103 0.3861; 0.5023 0.5086 0.3860; 0.2491 0.1998 0.3468; 0.7527 0.1992 0.3457; 0.2505 0.8119 0.3434; 0.7487 0.8132 0.3421; 0.0025 0.5001 0.3062; 0.5011 0.5000 0.3058; 0.4732 0.0430 0.2813; 0.0189 0.0214 0.2797; 0.5086 0.7074 0.2342; 0.0055 0.6630 0.2328; 0.7768 0.2554 0.2311", "Ti": "0.7515 0.9963 0.6581; 0.2530 0.9960 0.6579; 0.5028 0.4938 0.6501; 0.0017 0.4960 0.6499; 0.0003 0.9983 0.5557; 0.5004 0.9988 0.5555; 0.2504 0.4993 0.5485; 0.7501 0.4993 0.5483; 0.7503 0.0008 0.4519; 0.2507 0.0008 0.4516; 0.5005 0.5014 0.4446; 0.0004 0.5018 0.4445; 0.0015 0.0040 0.3502; 0.5025 0.0062 0.3500; 0.2528 0.5041 0.3422; 0.7513 0.5038 0.3420"}}, "notes_on_the_results": {"doubts": ["Some of its molecules are on no cation, and can turn at little cost, so its levels and the vacuum's step are those of just one of many nearly tied arrangements."]}, "run_times": ["a crystal's r²SCAN+rVV10 relaxation in VASP, with steps from PET-MAD (6 atoms): 218 s on 8 vCPUs (AMD EPYC).", "a search of the faces with the learned potential PET-MAD, 5 runs (24 to 78 atoms): 127 to 1,110 s each on 16 vCPUs (AMD EPYC, Intel Xeon).", "a film's r²SCAN+rVV10 relaxation in VASP, with steps from PET-MAD (24 atoms): 396 s on 8 vCPUs (Intel Xeon).", "a film's r²SCAN+rVV10 relaxation in VASP, with steps from PET-MAD, 10 runs (78 atoms): 888 to 2,325 s each on 16 vCPUs (AMD EPYC, Intel Xeon).", "relaxations with the learned potential PET-MAD, 3 runs (78 atoms): 42 to 56 s each on 8 vCPUs (AMD EPYC, Intel Xeon).", "a film's single points in VASP, in r²SCAN+rVV10, r²SCAN, PBEsol and the LDA, with Bader's charges by critic2 (78 atoms): 1,273 s on 16 vCPUs (AMD EPYC).", "a film's one-shot HSE06 single point in VASP, after one in r²SCAN+rVV10, 2 runs (24 to 78 atoms): 349 to 2,095 s each on 16 vCPUs (AMD EPYC).", "a crystal's single points in VASP, in r²SCAN+rVV10, r²SCAN, PBEsol and the LDA, with Bader's charges by critic2, 3 runs (6 to 12 atoms): 115 to 170 s each on 8 vCPUs (AMD EPYC).", "a crystal's one-shot HSE06 single point in VASP, after one in r²SCAN+rVV10, 3 runs (6 to 12 atoms): 105 to 351 s each on 8 vCPUs (AMD EPYC).", "a film's single points in VASP, in r²SCAN+rVV10, r²SCAN, PBEsol and the LDA, with Bader's charges by critic2 (24 atoms): 628 s on 8 vCPUs (AMD EPYC).", "a film's HSE06 single point in VASP, after one in r²SCAN+rVV10 (24 atoms): 3,894 s on 16 vCPUs (AMD EPYC).", "a crystal's HSE06 single point in VASP, after one in r²SCAN+rVV10 (6 atoms): 1,236 s on 16 vCPUs (AMD EPYC).", "a molecule's r²SCAN+rVV10 relaxation in VASP, and its single points in the other functionals (3 atoms): 457 s on 16 vCPUs (AMD EPYC)."]}